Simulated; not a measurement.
{"formula": "Ba2Sc2O5", "space_group": "Pbam", "property": "surface energy and band edges", "of": {"face": "(1 1 0)", "termination": "O, with BaSc at 0.22 Å beneath it as cut"}, "method": {"name": "r²SCAN on a slab, with HSE06 for the band edges that are marked so", "program": "dft", "known_error": "In our tests on ten faces, ionisation energies were on average 0.4 eV off in HSE06 and 0.8 in r²SCAN, and up to 1.1 and 1.7 too low (MgO), and seven faces' affinities 0.3 and 0.4 eV off on average, and up to 0.9 and 1.2; the surface energy is untested."}, "notes": ["The cut breaks 18.9 Ba–O (2.75 to 3.26 Å) and 3.8 Sc–O (2.13 Å) bonds per nm², for the two new faces together.", "The slab is bare and stoichiometric. A learned potential (PET-OMat) chose its cut and starting positions, from which r²SCAN relaxed it, with its middle held. A reconstruction may have been missed.", "The remaining notes are on the crystal's structure and ground state.", "The gap in r²SCAN is typically 20 to 30% too narrow, by our tests."], "structure": {"cell": {"a": 5.967, "b": 11.808, "c": 3.996}, "sites": [["Ba", "4g", 0.2344, 0.1264, 0], ["Sc", "4h", 0.2364, 0.8674, 0.5], ["O", "2b", 0, 0, 0.5], ["O", "4g", 0.1928, 0.4013, 0], ["O", "4h", 0.0202, 0.742, 0.5]], "relaxed_in": "r²SCAN", "starting_structure": "a calculated one from the Materials Project", "slab": {"atoms": 54, "thickness_A": 16.0, "surface_cell": {"a": 4.0, "b": 13.23, "gamma": 90.0}}}, "values": {"surface_energy_J_per_m2": 0.83, "ionisation_energy_eV": 4.43, "electron_affinity_eV": 1.29, "ionisation_energy_hse06_eV": 5.08, "electron_affinity_hse06_eV": 0.91, "gap_at_face_eV": 3.14, "tensile_surface_stress_averaged_over_directions_N_per_m": 0.7, "outer_atoms_move_out_from_slab_middle_A": {"O": 0.03}}, "ground_state": {"method": "r²SCAN", "program": "dft", "energy_above_hull_meV_per_atom": 18, "magnetic_order": "none"}, "run_times": {"this_property": ["The learned potential PET-OMat, first guess at the structure, which DFT may not use (18 atoms): 12 s on 4 vCPUs (AMD EPYC).", "The learned potential PET-OMat, screening and relaxations of candidate slabs, 3 runs (at most 128 atoms): from 54 s (1 face) to 4.6 min (12 faces) on 16 vCPUs, summing to 6.5 min.", "r²SCAN relaxation in a fixed cell (18 atoms, 15 k-points, cell with vacuum, 6 steps): 30 s on 4 vCPUs (AMD EPYC).", "r²SCAN relaxation in a fixed cell, 5 runs (cell with vacuum): from 28 s (36 atoms, 10 k-points, 5 steps) to 51 s (54 atoms, 10 k-points, 6 steps) on 16 vCPUs (AMD EPYC), summing to 3.4 min.", "r²SCAN single point, 8 runs: from 13 s (18 atoms, 72 k-points) to 93 s (36 atoms, 12 k-points, cell with vacuum) on 4 vCPUs (AMD EPYC), summing to 4.6 min.", "r²SCAN single point, 4 runs (cell with vacuum): from 20 s (36 atoms, 12 k-points) to 44 s (54 atoms, 12 k-points) on 16 vCPUs (AMD EPYC), summing to 2.2 min.", "r²SCAN single point with band energies, 3 runs (cell with vacuum): from 54 s to 91 s (both of those: 54 atoms, 12 k-points, bands at 21 k-points) on 16 vCPUs (AMD EPYC), summing to 3.6 min.", "r²SCAN single point with band energies, 2 runs (18 atoms, 30 k-points, bands at 1 k-point): 9 s each on 4 vCPUs (AMD EPYC).", "HSE06 single point with band energies (18 atoms, 30 k-points, bands at 3 k-points): 27 s on 16 vCPUs (AMD EPYC).", "HSE06 single point, 3 runs (cell with vacuum): from 2.4 min (18 atoms, 12 k-points) to 13 min (36 atoms, 8 k-points) on 16 vCPUs (AMD EPYC), summing to 21 min.", "Together these used 10 vCPU-hours.", "These runs were for 3 cuts of its faces together."]}}